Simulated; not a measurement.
{"series": "Monolayers with Sn as an adatom", "what_changes": "the host", "about": "These values are gathered from the members' own records, and the series may have further members that aren't given here. A pair of members is compared in the methods that have both. The methods disagree on it if two put it in opposite orders, each by more than any stated margin, and it's otherwise too close to tell if one is within that margin. Signs are counted likewise. A percentage is null where the mean size is within the margin. Agreement between methods doesn't show that they're right.", "quantities": [{"quantity": "the neutral defect's formation energy, with every element from its own phase, in eV", "methods_and_checks": ["Plane-wave DFT, of single defects or pairs in free-standing monolayers, in cells of 72 to 252 sites at Γ, with no spin–orbit coupling. Each charge's lowest shape and spin was searched for, and charged cells are corrected to a lone defect. HSE06, r²SCAN+rVV10 and rev-vdW-DF2 are relaxed on their own lattices. The screened hybrid, whose exact exchange follows the sheet's screening, is a single point on HSE06's structure. X_Y is X on a site of Y, v a vacancy, ad an adatom and i an interstitial. The levels missed their lab check, by about 15% of the gap against 12 that were measured on substrates, and ordered those no better than chance. HSE06's type of doping was right in 24 of 26 cases. No formation energy was checked against a measurement."], "members": [{"member": "Sn_ad in MoS₂", "HSE06": 2.39, "r²SCAN+rVV10": 2.27, "rev-vdW-DF2": 2.07}, {"member": "Sn_ad in WS₂", "HSE06": 2.55, "r²SCAN+rVV10": 2.44, "rev-vdW-DF2": 2.25}, {"member": "Sn_ad in WSe₂", "HSE06": 2.55, "r²SCAN+rVV10": 2.48, "rev-vdW-DF2": 2.31}, {"member": "Sn_ad in MoSe₂", "HSE06": 2.43, "r²SCAN+rVV10": 2.34, "rev-vdW-DF2": 2.17}, {"member": "Sn_ad in MoTe₂", "HSE06": 2.31, "r²SCAN+rVV10": 2.26, "rev-vdW-DF2": 2.11}, {"member": "Sn_ad in h-BN", "HSE06": 2.92, "r²SCAN+rVV10": 2.9, "rev-vdW-DF2": 2.77}, {"member": "Sn_ad in InSe", "HSE06": 2.21, "r²SCAN+rVV10": 2.22, "rev-vdW-DF2": 1.75}, {"member": "Sn_ad in phosphorene", "HSE06": 1.67, "r²SCAN+rVV10": 1.57, "rev-vdW-DF2": 1.26}, {"member": "Sn_ad in HfS₂", "note": "The defect overlaps its images, so this value depends on the cell's size. In r²SCAN+rVV10 it moves by +0.16 eV from Γ to the zone's boundary. In r²SCAN+rVV10 and rev-vdW-DF2 a carrier spreads over the cell, unlike in HSE06.", "HSE06": 1.72, "r²SCAN+rVV10": 1.45, "rev-vdW-DF2": 0.94}, {"member": "Sn_ad in ZrS₂", "note": "The defect overlaps its images, so this value depends on the cell's size. In r²SCAN+rVV10 it moves by +0.14 eV from Γ to the zone's boundary. In r²SCAN+rVV10 and rev-vdW-DF2 a carrier spreads over the cell, unlike in HSE06.", "HSE06": 1.2, "r²SCAN+rVV10": 0.92, "rev-vdW-DF2": 0.47}, {"member": "Sn_ad in HfSe₂", "note": "The defect overlaps its images, so this value depends on the cell's size. In r²SCAN+rVV10 it moves by +0.16 eV from Γ to the zone's boundary. In r²SCAN+rVV10 and rev-vdW-DF2 a carrier spreads over the cell, unlike in HSE06. At the charge 0, r²SCAN+rVV10 has another shape or spin than HSE06, and rev-vdW-DF2 starts from that.", "HSE06": 1.58, "r²SCAN+rVV10": 1.44, "rev-vdW-DF2": 0.93}, {"member": "Sn_ad in ZrSe₂", "note": "A carrier spreads over the cell, so this value depends on the cell's size. In r²SCAN+rVV10 it moves by +0.16 eV from Γ to the zone's boundary.", "HSE06": 1.1, "r²SCAN+rVV10": 0.91, "rev-vdW-DF2": 0.46}, {"member": "Sn_ad in PtSe₂", "note": "The defect overlaps its images, so this value depends on the cell's size. In r²SCAN+rVV10 it moves by +0.13 eV from Γ to the zone's boundary.", "HSE06": 1.28, "r²SCAN+rVV10": 1.3, "rev-vdW-DF2": 1.03}, {"member": "Sn_ad in SnS₂", "note": "The defect overlaps its images, so this value depends on the cell's size. In r²SCAN+rVV10 it moves by +0.24 eV from Γ to the zone's boundary. At the charge 0, r²SCAN+rVV10 has another shape or spin than HSE06, and rev-vdW-DF2 starts from that.", "HSE06": 0.99, "r²SCAN+rVV10": 0.88, "rev-vdW-DF2": 0.2}, {"member": "Sn_ad in SnSe₂", "note": "The defect overlaps its images, so this value depends on the cell's size. In r²SCAN+rVV10 it moves by +0.34 eV from Γ to the zone's boundary. In r²SCAN+rVV10 and rev-vdW-DF2 a carrier spreads over the cell, unlike in HSE06.", "HSE06": 0.45, "r²SCAN+rVV10": 0.32, "rev-vdW-DF2": -0.3}, {"member": "Sn_ad in PdSe₂", "HSE06": 0.6, "r²SCAN+rVV10": 0.39, "rev-vdW-DF2": 0.25}, {"member": "Sn_ad in GaSe", "HSE06": 2.62, "r²SCAN+rVV10": 2.61, "rev-vdW-DF2": 2.39}, {"member": "Sn_ad in GaS", "HSE06": 2.67, "r²SCAN+rVV10": 2.64, "rev-vdW-DF2": 2.42}, {"member": "Sn_ad in SnO", "HSE06": 1.77, "r²SCAN+rVV10": 1.98, "rev-vdW-DF2": 1.89}, {"member": "Sn_ad in SnS", "HSE06": 1.54, "r²SCAN+rVV10": 1.64, "rev-vdW-DF2": 1.57}, {"member": "Sn_ad in SnSe", "HSE06": 1.56, "r²SCAN+rVV10": 1.59, "rev-vdW-DF2": 1.54}], "agreement": {"margin": 0.1, "all methods": {"on_each_member's_sign": {"agree": 20, "disagree": 1}, "on_each_pair's_order": {"agree": 179, "disagree": 5, "too_close_to_tell": 26}}, "r²SCAN+rVV10 against HSE06": {"on_each_member's_sign": {"agree": 21, "disagree": 0}, "on_each_pair's_order": {"agree": 183, "disagree": 2, "too_close_to_tell": 25}, "mean_difference": -0.0743, "mean_absolute_difference_as_percent_of_the_mean_size": 6.0, "mean_absolute_difference_in_changes_between_members_as_percent_of_their_mean_size": 15.9}, "rev-vdW-DF2 against HSE06": {"on_each_member's_sign": {"agree": 20, "disagree": 1}, "on_each_pair's_order": {"agree": 183, "disagree": 5, "too_close_to_tell": 22}, "mean_difference": -0.363, "mean_absolute_difference_as_percent_of_the_mean_size": 20.8, "mean_absolute_difference_in_changes_between_members_as_percent_of_their_mean_size": 37.4}}}, {"quantity": "the (+1/0) level, in eV above the middle of each method's own gap", "methods_and_checks": ["Plane-wave DFT, of single defects or pairs in free-standing monolayers, in cells of 72 to 252 sites at Γ, with no spin–orbit coupling. Each charge's lowest shape and spin was searched for, and charged cells are corrected to a lone defect. HSE06, r²SCAN+rVV10 and rev-vdW-DF2 are relaxed on their own lattices. The screened hybrid, whose exact exchange follows the sheet's screening, is a single point on HSE06's structure. X_Y is X on a site of Y, v a vacancy, ad an adatom and i an interstitial. The levels missed their lab check, by about 15% of the gap against 12 that were measured on substrates, and ordered those no better than chance. HSE06's type of doping was right in 24 of 26 cases. No formation energy was checked against a measurement."], "members": [{"member": "Sn_ad in MoS₂", "note": "HSE06's gap is 2.22 eV.", "HSE06": 0.2, "screened hybrid": 0.13, "r²SCAN+rVV10": 0.12, "rev-vdW-DF2": 0.07}, {"member": "Sn_ad in WS₂", "note": "HSE06's gap is 2.36 eV.", "HSE06": -0.08, "screened hybrid": -0.13, "r²SCAN+rVV10": -0.13, "rev-vdW-DF2": -0.17}, {"member": "Sn_ad in WSe₂", "note": "HSE06's gap is 2.08 eV.", "HSE06": -0.33, "screened hybrid": -0.36, "r²SCAN+rVV10": -0.34, "rev-vdW-DF2": -0.35}, {"member": "Sn_ad in MoSe₂", "note": "HSE06's gap is 1.98 eV.", "HSE06": -0.06, "screened hybrid": -0.11, "r²SCAN+rVV10": -0.08, "rev-vdW-DF2": -0.13}, {"member": "Sn_ad in MoTe₂", "note": "HSE06's gap is 1.57 eV.", "HSE06": -0.12, "screened hybrid": -0.18, "r²SCAN+rVV10": -0.14, "rev-vdW-DF2": -0.11}, {"member": "Sn_ad in h-BN", "note": "HSE06's gap is 5.67 eV.", "HSE06": -1.53, "screened hybrid": -1.43, "r²SCAN+rVV10": -1.84, "rev-vdW-DF2": -1.51}, {"member": "Sn_ad in InSe", "note": "HSE06's gap is 2.27 eV.", "HSE06": 0.34, "screened hybrid": 0.4, "r²SCAN+rVV10": 0.23, "rev-vdW-DF2": 0.14}, {"member": "Sn_ad in phosphorene", "note": "HSE06's gap is 1.60 eV.", "HSE06": -0.11, "screened hybrid": -0.09, "r²SCAN+rVV10": -0.15, "rev-vdW-DF2": -0.2}, {"member": "Sn_ad in HfS₂", "note": "HSE06's gap is 2.18 eV. In r²SCAN+rVV10, rev-vdW-DF2 and r²SCAN+rVV10 with spin–orbit coupling a carrier spreads over the cell, unlike in HSE06.", "HSE06": 0.76, "screened hybrid": 0.77, "r²SCAN+rVV10": 0.53, "rev-vdW-DF2": 0.35}, {"member": "Sn_ad in ZrS₂", "note": "HSE06's gap is 2.05 eV. A carrier spreads over the cell at one of the two charges, so this value depends on the cell's size. In r²SCAN+rVV10 it moves by +0.08 eV from Γ to the zone's boundary.", "HSE06": 0.73, "screened hybrid": 0.71, "r²SCAN+rVV10": 0.53, "rev-vdW-DF2": 0.34}, {"member": "Sn_ad in HfSe₂", "note": "HSE06's gap is 1.36 eV. In r²SCAN+rVV10, rev-vdW-DF2 and r²SCAN+rVV10 with spin–orbit coupling a carrier spreads over the cell, unlike in HSE06. At the charge 0, r²SCAN+rVV10 has another shape or spin than HSE06, and rev-vdW-DF2 starts from that.", "HSE06": 0.36, "screened hybrid": 0.33, "r²SCAN+rVV10": 0.25, "rev-vdW-DF2": 0.07}, {"member": "Sn_ad in ZrSe₂", "note": "HSE06's gap is 1.21 eV. A carrier spreads over the cell, so this is a shallow, band-like level whose depth is mostly set by the cell's size, above all in the screened hybrid. In r²SCAN+rVV10 it moves by +0.06 eV from Γ to the zone's boundary.", "HSE06": 0.37, "screened hybrid": 0.35, "r²SCAN+rVV10": 0.23, "rev-vdW-DF2": 0.05}, {"member": "Sn_ad in PtSe₂", "note": "HSE06's gap is 1.98 eV.", "HSE06": -0.37, "screened hybrid": -0.3, "r²SCAN+rVV10": -0.32, "rev-vdW-DF2": -0.36}, {"member": "Sn_ad in SnS₂", "note": "HSE06's gap is 2.52 eV. The defect overlaps its images, so this value depends on the cell's size. In r²SCAN+rVV10 it moves by +0.15 eV from Γ to the zone's boundary. At the charge 0, r²SCAN+rVV10 has another shape or spin than HSE06, and rev-vdW-DF2 starts from that.", "HSE06": 0.48, "screened hybrid": 0.44, "r²SCAN+rVV10": 0.39, "rev-vdW-DF2": 0.19}, {"member": "Sn_ad in SnSe₂", "note": "HSE06's gap is 1.52 eV. The defect overlaps its images, so this value depends on the cell's size. In r²SCAN+rVV10 it moves by +0.20 eV from Γ to the zone's boundary. In r²SCAN+rVV10, rev-vdW-DF2 and r²SCAN+rVV10 with spin–orbit coupling a carrier spreads over the cell, unlike in HSE06.", "HSE06": 0.26, "screened hybrid": 0.29, "r²SCAN+rVV10": 0.1, "rev-vdW-DF2": -0.07}, {"member": "Sn_ad in PdSe₂", "note": "HSE06's gap is 2.21 eV.", "HSE06": -1.04, "screened hybrid": -1.0, "r²SCAN+rVV10": -1.01, "rev-vdW-DF2": -0.94}, {"member": "Sn_ad in GaSe", "note": "HSE06's gap is 2.85 eV.", "HSE06": 0.22, "screened hybrid": 0.16, "r²SCAN+rVV10": 0.05, "rev-vdW-DF2": 0.33}, {"member": "Sn_ad in GaS", "note": "HSE06's gap is 3.24 eV.", "HSE06": 0.29, "screened hybrid": 0.22, "r²SCAN+rVV10": 0.16, "rev-vdW-DF2": 0.25}, {"member": "Sn_ad in SnO", "note": "HSE06's gap is 3.99 eV.", "HSE06": -0.26, "screened hybrid": -0.14, "r²SCAN+rVV10": -0.18, "rev-vdW-DF2": -0.26}, {"member": "Sn_ad in SnS", "note": "HSE06's gap is 2.23 eV.", "HSE06": -0.03, "screened hybrid": -0.03, "r²SCAN+rVV10": -0.07, "rev-vdW-DF2": -0.03}, {"member": "Sn_ad in SnSe", "note": "HSE06's gap is 1.60 eV.", "HSE06": -0.09, "screened hybrid": -0.1, "r²SCAN+rVV10": -0.1, "rev-vdW-DF2": -0.08}], "agreement": {"margin": 0.1, "all methods": {"on_each_member's_sign": {"agree": 11, "disagree": 0, "too_close_to_tell": 10}, "on_each_pair's_order": {"agree": 149, "disagree": 9, "too_close_to_tell": 52}}, "screened hybrid against HSE06": {"on_each_member's_sign": {"agree": 16, "disagree": 0, "too_close_to_tell": 5}, "on_each_pair's_order": {"agree": 170, "disagree": 0, "too_close_to_tell": 40}, "mean_difference": -0.00286, "mean_absolute_difference_as_percent_of_the_mean_size": 12.0, "mean_absolute_difference_in_changes_between_members_as_percent_of_their_mean_size": 11.1}, "r²SCAN+rVV10 against HSE06": {"on_each_member's_sign": {"agree": 15, "disagree": 0, "too_close_to_tell": 6}, "on_each_pair's_order": {"agree": 173, "disagree": 0, "too_close_to_tell": 37}, "mean_difference": -0.0838, "mean_absolute_difference_as_percent_of_the_mean_size": 25.9, "mean_absolute_difference_in_changes_between_members_as_percent_of_their_mean_size": 19.5}, "rev-vdW-DF2 against HSE06": {"on_each_member's_sign": {"agree": 13, "disagree": 0, "too_close_to_tell": 8}, "on_each_pair's_order": {"agree": 154, "disagree": 4, "too_close_to_tell": 52}, "mean_difference": -0.115, "mean_absolute_difference_as_percent_of_the_mean_size": 36.5, "mean_absolute_difference_in_changes_between_members_as_percent_of_their_mean_size": 32.3}}}, {"quantity": "the (0/-1) level, in eV above the middle of each method's own gap", "methods_and_checks": ["Plane-wave DFT, of single defects or pairs in free-standing monolayers, in cells of 72 to 252 sites at Γ, with no spin–orbit coupling. Each charge's lowest shape and spin was searched for, and charged cells are corrected to a lone defect. HSE06, r²SCAN+rVV10 and rev-vdW-DF2 are relaxed on their own lattices. The screened hybrid, whose exact exchange follows the sheet's screening, is a single point on HSE06's structure. X_Y is X on a site of Y, v a vacancy, ad an adatom and i an interstitial. The levels missed their lab check, by about 15% of the gap against 12 that were measured on substrates, and ordered those no better than chance. HSE06's type of doping was right in 24 of 26 cases. No formation energy was checked against a measurement."], "members": [{"member": "Sn_ad in MoS₂", "note": "No such level was found in or near the gap."}, {"member": "Sn_ad in WS₂", "note": "No such level was found in or near the gap."}, {"member": "Sn_ad in WSe₂", "note": "No such level was found in or near the gap."}, {"member": "Sn_ad in MoSe₂", "note": "No such level was found in or near the gap."}, {"member": "Sn_ad in MoTe₂", "note": "HSE06's gap is 1.57 eV. In HSE06 and the screened hybrid the perfect sheet's own level for trapped electrons is deeper than this one or within 0.2 eV of it, so in this step the defect holds them little better, if at all. At the charge -1, r²SCAN+rVV10 has another shape or spin than HSE06, and rev-vdW-DF2 starts from that. At the charge -1 the carrier is lower when spread over the cell in r²SCAN+rVV10, where a higher state that holds it is counted.", "HSE06": 0.79, "screened hybrid": 0.88, "r²SCAN+rVV10": 0.84, "rev-vdW-DF2": 0.78}, {"member": "Sn_ad in h-BN", "note": "HSE06's gap is 5.67 eV.", "HSE06": 2.04, "screened hybrid": 2.24, "r²SCAN+rVV10": 1.72, "rev-vdW-DF2": 1.94}, {"member": "Sn_ad in InSe", "note": "HSE06's gap is 2.27 eV.", "HSE06": 1.32, "screened hybrid": 1.28, "r²SCAN+rVV10": 1.19}, {"member": "Sn_ad in phosphorene", "note": "HSE06's gap is 1.60 eV.", "HSE06": 1.12, "screened hybrid": 1.1}, {"member": "Sn_ad in HfS₂", "note": "HSE06's gap is 2.18 eV. The defect overlaps its images, so this value depends on the cell's size.", "HSE06": 1.14, "screened hybrid": 1.15}, {"member": "Sn_ad in ZrS₂", "note": "HSE06's gap is 2.05 eV. The defect overlaps its images, so this value depends on the cell's size.", "HSE06": 1.08, "screened hybrid": 1.06}, {"member": "Sn_ad in HfSe₂", "note": "HSE06's gap is 1.36 eV. The defect overlaps its images, so this value depends on the cell's size. At the charge 0, r²SCAN+rVV10 has another shape or spin than HSE06, and rev-vdW-DF2 starts from that.", "HSE06": 0.77, "screened hybrid": 0.8}, {"member": "Sn_ad in ZrSe₂", "note": "No such level was found in or near the gap."}, {"member": "Sn_ad in PtSe₂", "note": "HSE06's gap is 1.98 eV.", "HSE06": 0.94, "screened hybrid": 0.91, "r²SCAN+rVV10": 0.83, "rev-vdW-DF2": 0.81}, {"member": "Sn_ad in SnS₂", "note": "No such level was found in or near the gap."}, {"member": "Sn_ad in SnSe₂", "note": "No such level was found in or near the gap."}, {"member": "Sn_ad in PdSe₂", "note": "HSE06's gap is 2.21 eV.", "HSE06": 1.04, "screened hybrid": 0.98, "r²SCAN+rVV10": 0.9, "rev-vdW-DF2": 0.88}, {"member": "Sn_ad in GaSe", "note": "HSE06's gap is 2.85 eV.", "HSE06": 1.02, "screened hybrid": 1.05, "r²SCAN+rVV10": 0.92, "rev-vdW-DF2": 0.87}, {"member": "Sn_ad in GaS", "note": "HSE06's gap is 3.24 eV.", "HSE06": 1.23, "screened hybrid": 1.29, "r²SCAN+rVV10": 1.18, "rev-vdW-DF2": 0.95}, {"member": "Sn_ad in SnO", "note": "HSE06's gap is 3.99 eV.", "HSE06": 0.95, "screened hybrid": 0.92, "r²SCAN+rVV10": 0.82, "rev-vdW-DF2": 0.8}, {"member": "Sn_ad in SnS", "note": "HSE06's gap is 2.23 eV.", "HSE06": 0.74, "screened hybrid": 0.71, "r²SCAN+rVV10": 0.58, "rev-vdW-DF2": 0.63}, {"member": "Sn_ad in SnSe", "note": "HSE06's gap is 1.60 eV.", "HSE06": 0.58, "screened hybrid": 0.5, "r²SCAN+rVV10": 0.48, "rev-vdW-DF2": 0.45}], "agreement": {"margin": 0.1, "all methods": {"on_each_member's_sign": {"agree": 14, "disagree": 0}, "on_each_pair's_order": {"agree": 64, "disagree": 0, "too_close_to_tell": 27}}, "screened hybrid against HSE06": {"on_each_member's_sign": {"agree": 14, "disagree": 0}, "on_each_pair's_order": {"agree": 68, "disagree": 0, "too_close_to_tell": 23}, "mean_difference": 0.00786, "mean_absolute_difference_as_percent_of_the_mean_size": 4.9, "mean_absolute_difference_in_changes_between_members_as_percent_of_their_mean_size": 21.1}, "r²SCAN+rVV10 against HSE06": {"on_each_member's_sign": {"agree": 10, "disagree": 0}, "on_each_pair's_order": {"agree": 32, "disagree": 0, "too_close_to_tell": 13}, "mean_difference": -0.119, "mean_absolute_difference_as_percent_of_the_mean_size": 12.1, "mean_absolute_difference_in_changes_between_members_as_percent_of_their_mean_size": 22.3}, "rev-vdW-DF2 against HSE06": {"on_each_member's_sign": {"agree": 9, "disagree": 0}, "on_each_pair's_order": {"agree": 23, "disagree": 0, "too_close_to_tell": 13}, "mean_difference": -0.136, "mean_absolute_difference_as_percent_of_the_mean_size": 13.1, "mean_absolute_difference_in_changes_between_members_as_percent_of_their_mean_size": 17.2}}}]}